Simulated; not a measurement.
{"formula": "Rb3K2PuO6", "space_group": "C2/m", "property": "phonon spectrum", "method": {"name": "harmonic phonons by finite displacements in r²SCAN", "program": "Our DFT code for the forces and phonopy 4.13 for the interpolation, with our own scripts for the force constants and sums", "known_error": "In our tests of r²SCAN, 11 of 136 crystals with a measured structure had an imaginary mode, and in 7 crystals whose lowest mode was at 20i to 73i cm⁻¹, VASP's lay within 9 cm⁻¹ of it."}, "notes": ["The force constants are from frozen waves at 6 distinct wavevectors, on a superlattice that is at least 12 Å across.", "The LO–TO splitting is from Born charges and ε∞ found by perturbation theory in our DFT code with PBEsol+U, on the crystal as relaxed in PBEsol+U, with a U of 4 eV on Pu, so the longitudinal modes and the highest frequency are less sure than the rest.", "The zone's boundary is listed only where a wave doubles the cell.", "The dispersion's lines are in the reciprocal axes of the conventional cell, and run from Γ up to the wave that doubles the primitive cell. A point with * is interpolated, which is least sure for the lowest branches, and can make a real mode imaginary. At ζ = 0 the longitudinal modes have their shift for that direction.", "A negative frequency is an imaginary one.", "Wavevectors q are in the reciprocal axes of the conventional cell. After ≡ comes the shortest equivalent one.", "The vibrations are calculated without spin–orbit coupling, which can shift them with such heavy atoms.", "We haven't tested the vibrations of any compound of Np, Pu, Am or Cm against measurement.", "The remaining notes are on the crystal's structure and ground state.", "A partly filled 5f shell has several states in r²SCAN, and a calculation can end in one that is up to 0.1 eV per atom above the lowest, with another gap and another ranking of the magnetic orders.", "r²SCAN puts the filled 5f levels of plutonium too high and the empty ones too low, so the real gap may be much wider than r²SCAN's, as it was by 1.5 to 2 eV in our tests of three dioxides.", "With spin–orbit coupling a gap in r²SCAN is usually too narrow, so it needn't be nearer the real one than the gap without.", "r²SCAN can choose the wrong magnetic order, or give one to a crystal that really has none."], "caution": "Some of these results are doubtful; see the notes after them.", "structure": {"cell": {"a": 6.551, "b": 11.216, "c": 6.582, "beta": 109.2}, "sites": [["Rb", "2a", 0, 0, 0], ["Rb", "4g", 0, 0.3257, 0], ["K", "4h", 0, 0.1656, 0.5], ["Pu", "2d", 0, 0.5, 0.5], ["O", "4i", 0.3133, 0, 0.691], ["O", "8j", 0.1895, 0.3726, 0.6878]], "relaxed_in": "r²SCAN", "starting_structure": "a calculated one from the Alexandria database"}, "values": {"has_imaginary_modes": true, "most_imaginary_frequency_cm-1": -10, "most_imaginary_at": "Γ", "highest_frequency_cm-1": 649, "optical_frequencies_at_gamma_cm-1": [-10, 70, 71, 84, 98, 100, 109, 113, 115, 135, 151, 159, 163, 163, 165, 205, 207, 219, 291, 302, 310, 328, 329, 334, 336, 352, 367, 368, 375, 498, 500, 504, 645], "frequencies_at_zone_boundary_cm-1": {"q = (1, 0, 0) ≡ (0, 1, 0)": [-8, 35, 52, 52, 66, 82, 84, 87, 102, 111, 125, 131, 132, 136, 146, 151, 169, 179, 204, 205, 217, 292, 294, 309, 328, 333, 336, 339, 356, 365, 371, 410, 501, 503, 576, 646], "q = (0, 0, 1/2)": [3, 35, 55, 58, 66, 77, 83, 93, 110, 111, 113, 113, 139, 147, 159, 163, 163, 166, 203, 206, 218, 292, 301, 309, 331, 337, 338, 340, 349, 367, 368, 378, 498, 501, 600, 645], "q = (1, 0, 1/2) ≡ (0, 1, 1/2)": [13, 62, 63, 69, 76, 78, 83, 86, 110, 114, 118, 125, 128, 129, 136, 149, 170, 175, 204, 205, 216, 293, 296, 303, 338, 340, 340, 342, 342, 344, 392, 431, 512, 534, 535, 646], "q = (1/2, 1/2, 0)": [13, 47, 55, 57, 72, 73, 90, 95, 108, 116, 121, 124, 133, 137, 138, 147, 170, 176, 202, 207, 217, 294, 301, 307, 332, 338, 340, 341, 341, 348, 381, 411, 505, 511, 570, 646], "q = (1/2, 1/2, 1/2)": [17, 56, 56, 63, 66, 78, 84, 90, 108, 109, 110, 123, 134, 137, 143, 151, 169, 180, 203, 206, 218, 292, 293, 298, 331, 338, 340, 341, 344, 369, 392, 424, 501, 517, 556, 646]}, "dispersion_cm-1": {"(ζ, 0, 0)": {"ζ = 0": [0, 0, 0, 22, 70, 76, 84, 98, 100, 109, 113, 115, 136, 151, 159, 163, 165, 192, 205, 207, 219, 291, 302, 310, 329, 334, 336, 338, 352, 367, 368, 375, 498, 504, 582, 645], "ζ = 1/2*": [15, 48, 49, 60, 70, 76, 94, 100, 104, 109, 118, 129, 131, 136, 138, 154, 165, 180, 202, 207, 216, 294, 301, 305, 331, 332, 340, 343, 346, 356, 380, 395, 508, 523, 565, 646], "ζ = 1": [-8, 35, 52, 52, 66, 82, 84, 87, 102, 111, 125, 131, 132, 136, 146, 151, 169, 179, 204, 205, 217, 292, 294, 309, 328, 333, 336, 339, 356, 365, 371, 410, 501, 503, 576, 646]}, "(0, ζ, 0)": {"ζ = 0": [-10, 0, 0, 0, 70, 71, 92, 98, 100, 109, 113, 115, 135, 151, 163, 163, 165, 187, 205, 207, 219, 291, 302, 310, 328, 329, 336, 342, 352, 367, 368, 375, 500, 504, 580, 645], "ζ = 1/2*": [-9, 20, 33, 51, 60, 80, 83, 99, 102, 111, 112, 122, 135, 145, 152, 154, 176, 180, 205, 206, 218, 291, 300, 306, 328, 330, 337, 338, 361, 366, 369, 391, 500, 503, 579, 645], "ζ = 1": [-8, 35, 52, 52, 66, 82, 84, 87, 102, 111, 125, 131, 132, 136, 146, 151, 169, 179, 204, 205, 217, 292, 294, 309, 328, 333, 336, 339, 356, 365, 371, 410, 501, 503, 576, 646]}, "(0, 0, ζ)": {"ζ = 0": [0, 0, 0, 8, 70, 78, 84, 98, 100, 109, 113, 116, 138, 159, 162, 163, 165, 179, 205, 207, 219, 291, 302, 310, 328, 334, 336, 340, 352, 367, 368, 375, 498, 500, 593, 645], "ζ = 1/4*": [4, 20, 33, 53, 68, 76, 81, 96, 100, 110, 113, 115, 138, 160, 161, 164, 165, 168, 204, 206, 218, 296, 297, 309, 330, 331, 339, 345, 349, 367, 368, 377, 498, 501, 596, 645], "ζ = 1/2": [3, 35, 55, 58, 66, 77, 83, 93, 110, 111, 113, 113, 139, 147, 159, 163, 163, 166, 203, 206, 218, 292, 301, 309, 331, 337, 338, 340, 349, 367, 368, 378, 498, 501, 600, 645]}}, "density_of_states": {"bin_width_cm-1": 40, "percent_of_modes": [4, 13, 14, 14, 6, 8, 0, 8, 15, 7, 1, 0, 4, 2, 2, 0, 3], "percent_imaginary": 0.4}, "mean_frequency_cm-1": null, "zero_point_energy_meV_per_atom": null, "vibrational_entropy_J_per_K_mol_atoms": null, "isochoric_heat_capacity_J_per_K_mol_atoms": null}, "ground_state": {"method": "r²SCAN", "program": "our DFT code", "energy_above_hull_meV_per_atom": 0, "magnetic_order": "ferromagnetic", "kind_of_order_is_decided_in_this_method": false}, "notes_on_the_results": {"notes": ["There are imaginary modes at 2 of the 6 wavevectors that were calculated. The lowest calculated mode is 10i cm⁻¹ at Γ. It has 83% of its kinetic energy on Rb and 11% on Pu. Rb moves furthest. So the crystal would probably distort at 0 K, unless zero-point motion prevents it. Heat can make such a structure stable, which harmonic phonons can't show.", "The optical frequencies at Γ are without the shift of the longitudinal modes, which takes none above the highest.", "The sums over the modes don't count as values, since they need every mode to be real. With every imaginary mode, which is 0.4% of all, taken as a real one of the same size, the sums over the zone give a mean frequency of 235 cm⁻¹, a zero-point energy of 43.7 meV per atom, and at 298 K an entropy of 30.9 and a heat capacity of 21.8 J/(K·mol of atoms). The lowest gap in the spectrum runs from 191 to 201 cm⁻¹.", "The forces are those of its calculated ferromagnetic order at 0 K.", "The remaining notes are on the crystal's structure and ground state.", "The ground state's moments on plutonium are the spins alone, without the orbital moments that spin–orbit coupling brings. The real moments on plutonium, and their order, may be quite different, or they may vanish.", "The magnetic order is undecided, since the lowest states are too close to rank with confidence."]}, "run_times": {"this_property": ["Our DFT code, r²SCAN single point, 99 runs (spin-polarised): from 17 s (12 atoms, 128 k-points) to 4.0 min (24 atoms, 64 k-points) on 16 vCPUs, summing to 2.4 h.", "Our DFT code, PBEsol+U single point, 4 runs (12 atoms, spin-polarised): from 11 s (3×3×3 k-mesh, light settings) to 25 s (36 k-points) on 4 vCPUs (Intel Xeon), summing to 74 s.", "Our DFT code, PBEsol+U single point (12 atoms, 192 k-points, spin-polarised): 21 s on 16 vCPUs (Intel Xeon).", "Our DFT code, PBEsol+U search for the lowest filling of the orbitals, 2 runs (12 atoms, 18 k-points, spin-polarised, light settings): 10 to 89 s each on 4 vCPUs (Intel Xeon).", "Our DFT code, PBEsol+U relaxation (12 atoms, 36 k-points, spin-polarised, 5 steps): 1.7 min on 4 vCPUs (Intel Xeon).", "Our DFT code, PBEsol+U single point with band energies, 2 runs (12 atoms, 192 k-points, spin-polarised): 17 s (bands at 108 k-points) and 18 s (bands at 112 k-points) on 16 vCPUs (AMD EPYC).", "Our DFT code, PBEsol+U DFPT permittivity and Born charges with their ground state (12 atoms, 64 k-points, 64-point k-mesh for the field's response in a reduced basis, 160-point k-mesh for the sum of the electric susceptibility, spin-polarised): 86 s on 16 vCPUs (AMD EPYC).", "phonopy, phonon spectrum and thermal properties from given force constants (12 atoms): 3 s on 4 vCPUs (AMD EPYC).", "phonopy, phonon density of states from given force constants (12 atoms): 2 s on 4 vCPUs (AMD EPYC).", "phonopy, phonon dispersion from given force constants (12 atoms): 1 s on 4 vCPUs (AMD EPYC).", "Together these used 40 vCPU-hours."]}}